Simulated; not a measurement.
{"formula": "Li4InAsO6", "space_group": "C2", "property": "point defect", "of": {"defect": "Cr on Li's site", "site": ["Li", "2a", 0, 0.6666, 0]}, "method": {"name": "r²SCAN supercell at one k-point, searched from several starting structures in PBEsol, corrected for its size, and set against HSE06's band edges", "program": "VASP 6.6.1, with our DFT code for the band edges and the permittivity, and pydefect 0.10.1 for the correction", "known_error": "Twenty-nine levels of Ti to Cu, nearly all in tetrahedral semiconductors, were 0.2 eV from measured ones on average, but both in gaps of over 3.5 eV were 0.8 too high; formation energies were 0.5 eV off for Schottky and Frenkel pairs, nearly all in halides, and a like calculation of neutral oxygen vacancies was 0.8 eV off."}, "notes": ["Charges from +5 to −3 were calculated, in a supercell of 96 atoms whose images lie 10.2 Å apart. There, at one mean-value k-point, away from Γ, VASP relaxed 60 defect structures with PBEsol, and then, with r²SCAN, the best at each charge that the defect held. A relaxation stops, often at its first step in the second functional, once it is predicted to gain under 4 meV more in the first or 8 meV in the second, and that gain is counted. One that runs out of steps may have up to 50 meV left. The size correction (after Kumagai and Oba) uses a static permittivity of 12.1 to 18.3 by axis. Of the four sites that Li has, only three were calculated.", "The remaining notes are on the crystal's structure and ground state.", "The gap in r²SCAN is typically 20 to 30% too narrow, by our tests."], "caution": "Some of these results are doubtful; see the notes after them.", "values": {"host_band_gap_eV": 4.89, "stable_charges": [4, 3, 2, 1, 0, -3], "transition_levels": [{"charges": "+4/+3", "above_valence_band_eV": 0.73, "below_conduction_band_eV": 4.17}, {"charges": "+3/+2", "above_valence_band_eV": 1.15, "below_conduction_band_eV": 3.75}, {"charges": "+2/+1", "above_valence_band_eV": 3.31, "below_conduction_band_eV": 1.58}, {"charges": "+1/0", "above_valence_band_eV": 3.45, "below_conduction_band_eV": 1.44}, {"charges": "0/-3", "above_valence_band_eV": 4.36, "below_conduction_band_eV": 0.54}], "formation_energy_with_fermi_level_at_valence_band_top_eV": {"+5": -6.04, "+4": -6.11, "+3": -5.38, "+2": -4.23, "+1": -0.92, "0": 2.53, "-1": 7.07, "-2": 11.73, "-3": 15.6}, "formation_energy_with_fermi_level_in_mid_gap_eV": 0.66, "growth_for_these_energies": {"favours_the_defect": "most", "chemical_potentials_from_elements_at_0_K_eV": {"Cr": -2.41, "Li": -1.79}, "in_equilibrium_with": ["the phases into which the crystal would decompose, in its place", "solid Li₃AsO₄ from the Materials Project", "solid LiInO₂ from the Materials Project", "solid InAs from the Materials Project", "solid In₂O₃ from the Materials Project", "solid LiCrO₂ from the Materials Project"]}, "unpaired_electrons": {"+4": 1, "+3": 2, "+2": 3, "+1": 4, "0": 3, "-3": 2}, "capture_of_a_carrier": {"charge_before": 1, "captures": "hole", "zero_phonon_line_eV": 3.32, "relaxation_energy_eV": 1.29, "mean_phonon_energy_meV": 66, "huang_rhys_factor": 19.7, "classical_barrier_to_nonradiative_capture_eV": 0.79, "emission_peak_if_radiative_eV": 2.02, "emission_width_at_300_K_eV": 0.74}}, "structure": {"cell": {"a": 5.172, "b": 9.079, "c": 5.083, "beta": 109.05}, "sites": [["Li", "2a", 0, 0, 0], ["Li", "2a", 0, 0.2927, 0], ["Li", "2a", 0, 0.6666, 0], ["Li", "2b", 0, 0.819, 0.5], ["In", "2b", 0, 0.4836, 0.5], ["As", "2b", 0, 0.152, 0.5], ["O", "4c", 0.218, 0.0094, 0.729], ["O", "4c", 0.2222, 0.1524, 0.2791], ["O", "4c", 0.2166, 0.2977, 0.7289]], "relaxed_in": "r²SCAN", "starting_structure": "a calculated one from the Open Quantum Materials Database"}, "ground_state": {"method": "r²SCAN", "program": "our DFT code", "energy_above_hull_meV_per_atom": 89, "magnetic_order": "none"}, "notes_on_the_results": {"notes": ["Aligned by the mean electrostatic potential, HSE06's valence-band top lies 0.82 eV below r²SCAN's, and its conduction-band bottom 0.29 eV above r²SCAN's, whose gap is 3.78 eV with the supercell's settings. Unless it is said below, a deep level stays put while those edges move, so its depth changes by that edge's shift.", "The level (0/−3) takes more than one electron at once (negative U), and there the charge −1 lies 0.19 eV higher and −2 lies 0.48 eV higher.", "At a charge of +3, with two unpaired electrons and 90% of the atoms' spin on one Cr, it has 6 O at 1.85 to 2.00 Å, where Li had 6 O at 2.04 to 2.33 Å. At a charge of +2, with three unpaired electrons and 96% of the atoms' spin on one Cr, it has 6 O at 2.00 to 2.15 Å, where Li had 6 O at 2.04 to 2.33 Å. At a charge of +4, with one unpaired electron and 80% of the atoms' spin on one Cr, it has 6 O at 1.75 to 2.05 Å, where Li had 6 O at 2.04 to 2.33 Å. At a charge of +1, with four unpaired electrons and 93% of the atoms' spin on one Cr, it has 6 O at 2.03 to 2.35 Å, where Li had 6 O at 2.04 to 2.33 Å. At a charge of 0, with three unpaired electrons and 95% of the atoms' spin on one Cr, it has 6 O at 1.85 to 2.19 Å, where Li had 6 O at 2.04 to 2.33 Å.", "These energies put the crystal 89 meV per atom above its competing phases of other formulas, so it is taken as level with them, which narrows the chemical potentials' range or fixes them.", "At a charge of +1 the defect can capture a hole from the valence-band top, which frees 3.32 eV. The atoms then move, by 1.9 amu^½ Å in mass-weighted distance, and give 1.29 eV to phonons, so the emission peaks at 2.02 eV. Of that relaxation, 0.50 eV is the correction for the cell's size, mostly for the ions' polarisation beyond it. The motion and its forces are only those within the cell. By the forces that set off that motion, the phonons' mean energy is 66 meV, and so the Huang–Rhys factor is 20. That makes the band 0.69 eV wide at half its height in the cold, and 0.74 eV at 300 K. The two states' parabolas cross 0.79 eV up, which is the classical barrier to capture without light. Any error in HSE06's gap passes into these energies. Stiff modes rule the phonons' mean energy, so the Huang–Rhys factor is a lower bound. This isn't the light of a transition within Cr's own d or f shells, which wasn't calculated. The hole is taken from its band's edge, though by this method it first traps itself in this crystal, by 0.71 eV, which would lower the zero-phonon line by as much. In our tests in GaN, this method's emission peaks were 0.15 to 0.9 eV too low.", "At a charge of +3 and +1 at least one starting structure didn't settle, or rearranged the whole cell, and is left out. It didn't settle on every site, so a lower one may have been missed. Where Cr has a partly filled d or f shell, its levels are less sure, since r²SCAN misplaces such a shell.", "O₂ is taken as no richer than at 1000 K and 1 bar, and all else is at 0 K. With the Fermi level less than 2.12 eV above the valence-band top its energy is below zero, so it would form until it had pushed the Fermi level back. No growth is in equilibrium with so unstable a crystal. Its own atoms' chemical potentials are on average 0.09 eV higher than those that are used, and one element's may be many times that, which would shift the formation energies, but not the levels.", "At a charge of +5, where it isn't stable, the last carriers may be the band's own, which only so small a cell holds near the defect. The size correction reaches 4.0 eV, so the energy at a charge of +5, +4 and +3 is less sure. The level (+4/+3) lies inside r²SCAN's own valence band, and would leave the gap if it moved with that edge to HSE06's. By this method, the last hole at a charge of +4 is bound hardly more deeply, if at all, than one that traps itself in the perfect crystal, which gains 0.71 eV with its self-interaction avoided. So it may belong or pass to the host, and that charge may not be stable. By this method, the last electron at a charge of −3 is bound hardly more deeply, if at all, than one that traps itself in the perfect crystal, which gains 0.70 eV with its self-interaction avoided. So it may belong or pass to the host, and that charge may not be stable. The charge +1 is stable by only 0.07 eV, which is within this method's error, so it may not be stable at all. Its structure at a charge of −3 isn't described here, and may differ by bonds that are broken or made. Only the nearest neighbours are listed, so longer bonds may be left out. HSE06 often makes so wide a gap too narrow, by a few tenths of an eV or, in the widest, by over 2 eV, so levels may lie further from one edge or both than is given, and one just inside the true gap may be missed. The edges' error also passes into the formation energies of charged states, and of those with a shallow or localised carrier."]}, "run_times": {"this_property": ["Our DFT code, r²SCAN single point (12 atoms, 100 k-points): 17 s on 4 vCPUs (Intel Xeon).", "Our DFT code, HSE06 single point with band energies (12 atoms, 48 k-points, bands at 1 k-point): 2.2 min on 16 vCPUs (Intel Xeon).", "Our DFT code, r²SCAN single point with band energies (12 atoms, 192 k-points, bands at 4 k-points): 28 s on 4 vCPUs (Intel Xeon).", "Our DFT code, r²SCAN DFPT Γ-point phonons, permittivity and Born charges with their ground state (12 atoms, 100 k-points, further k-points of its own for the field's response): 37 s on 16 vCPUs (Intel Xeon).", "pydefect, finite-size charge corrections, 57 runs: 1 to 5 s each on 4 vCPUs, summing to 2.2 min.", "Its runs, timed or not, include those on the perfect crystal, and any on an element, but not those behind its hull of competing phases."]}}